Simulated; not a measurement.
{"formula": "Li2UMo2O10", "space_group": "P-1", "property": "Seebeck coefficient against doping and temperature", "of": {"carriers": "holes"}, "method": {"name": "Boltzmann equation at a constant relaxation time, on HSE06's bands with spin–orbit coupling, as our own script fitted them to its levels and r²SCAN's", "program": "The DFT code and BoltzTraP2 26.3.1", "known_error": "In our only tests with gaps over 1 eV in r²SCAN, on three oxides and TiCoSb, whose gaps reach 2.2 eV, it fell short of all 14 measured coefficients, typically by a third."}, "notes": ["BoltzTraP2 interpolated the bands from 98 k-points that symmetry leaves distinct, and misses further points near the edges by about 1 meV.", "Each mass is that of one parabolic band with as many holes and the same conductivity or Seebeck coefficient.", "The values without an axis are for grains of all orientations side by side. In so low a symmetry the axes are the conductivity's principal ones, which are found anew at each doping and temperature.", "While one sign of carrier conducts, the coefficient depends on how the relaxation time changes with energy, and not on its length. The second set of values has scattering in proportion to the density of states, which in doped crystals missed measurements by more, nearly always falling short, and sometimes had the wrong sign.", "Doping only moves the Fermi level in the static crystal's bands, which is crude at 10²¹ per cm³. Phonon drag and polarons are left out, and whether the crystal can be so doped or so heated isn't calculated.", "The remaining notes are on the crystal's structure and ground state.", "Where empty 5f levels set the gap, that in r²SCAN can be far narrower than a hybrid functional's, and we haven't tested it against measurement.", "With spin–orbit coupling a gap in r²SCAN is usually too narrow, so it needn't be nearer the real one than the gap without."], "caution": "Some of these results are doubtful; see the notes after them.", "structure": {"cell": {"a": 5.391, "b": 5.814, "c": 8.241, "alpha": 108.1, "beta": 100.44, "gamma": 104.6}, "sites": [["Li", "2i", 0.4768, 0.2148, 0.4263], ["U", "1a", 0, 0, 0], ["Mo", "2i", 0.0813, 0.3459, 0.6949], ["O", "2i", 0.0235, 0.6256, 0.8243], ["O", "2i", 0.2085, 0.2072, 0.8439], ["O", "2i", 0.2215, 0.8724, 0.4555], ["O", "2i", 0.3043, 0.4316, 0.5777], ["O", "2i", 0.31, 0.061, 0.1593]], "relaxed_in": "r²SCAN", "starting_structure": "a measured one from the Crystallography Open Database"}, "values": {"net_doping_per_cm3": [1e+18, 1e+19, 1e+20, 1e+21], "seebeck_coefficient_microvolt_per_K": {"300 K": [792, 593, 394, 188], "600 K": [798, 599, 400, 194], "900 K": [822, 624, 425, 224]}, "seebeck_coefficient_with_scattering_by_density_of_states_microvolt_per_K": {"300 K": [798, 600, 401, 198], "600 K": [808, 610, 411, 206], "900 K": [830, 632, 434, 233]}, "seebeck_coefficient_by_axis_microvolt_per_K": {"best conducting": {"300 K": [797, 599, 400, 194], "600 K": [798, 600, 401, 194], "900 K": [813, 615, 416, 213]}, "second": {"300 K": [783, 585, 386, 179], "600 K": [792, 594, 394, 189], "900 K": [814, 616, 417, 215]}, "third": {"300 K": [789, 591, 392, 187], "600 K": [803, 605, 406, 202], "900 K": [852, 655, 456, 260]}}, "conductivity_over_relaxation_time_1e18_per_ohm_m_s": {"300 K": [0.0014, 0.014, 0.14, 1.3], "600 K": [0.0009, 0.009, 0.089, 0.82], "900 K": [0.00067, 0.0067, 0.066, 0.62]}, "conductivity_over_relaxation_time_by_axis_1e18_per_ohm_m_s": {"best conducting": {"300 K": [0.0021, 0.021, 0.21, 2.0], "600 K": [0.0014, 0.014, 0.14, 1.3], "900 K": [0.001, 0.01, 0.1, 0.95]}, "second": {"300 K": [0.0012, 0.012, 0.12, 1.1], "600 K": [0.00072, 0.0072, 0.072, 0.66], "900 K": [0.00052, 0.0052, 0.052, 0.48]}, "third": {"300 K": [0.00088, 0.0088, 0.088, 0.82], "600 K": [0.00056, 0.0056, 0.056, 0.52], "900 K": [0.00045, 0.0045, 0.045, 0.43]}}, "fermi_level_below_the_valence_band_top_eV": {"300 K": [-0.2, -0.14, -0.08, -0.02], "600 K": [-0.43, -0.31, -0.19, -0.07], "900 K": [-0.67, -0.49, -0.31, -0.12]}, "conductivity_mass_in_electron_masses": {"300 K": [20, 20, 20, 21], "600 K": [31, 31, 32, 34], "900 K": [42, 42, 42, 46]}, "seebeck_mass_in_electron_masses": {"300 K": [10, 10, 9.9, 8.7], "600 K": [5.3, 5.3, 5.2, 4.6], "900 K": [4.2, 4.3, 4.2, 3.9]}, "highest_power_factor_over_relaxation_time_1e10_W_per_m_K2_s": {"300 K": 4.7, "600 K": 3.1, "900 K": 3.1}, "doping_at_that_power_factor_per_cm3": {"300 K": 9e+20, "600 K": 9e+20, "900 K": 1e+21}, "seebeck_coefficient_at_that_power_factor_microvolt_per_K": {"300 K": 199, "600 K": 202, "900 K": 224}, "gap_of_these_bands_eV": 4.3}, "ground_state": {"method": "r²SCAN", "program": "dft", "energy_above_hull_meV_per_atom": 0, "magnetic_order": "none"}, "notes_on_the_results": {"notes": ["The holes are so heavy that they may hop rather than move in bands, which the calculation assumes.", "The bands are r²SCAN's, corrected by a fit to HSE06's own levels at 42 k-points. Near the edges the fit misses a point that is left out of it by about 4 meV, on average.", "The bands have a gap of 4.30 eV, against a gap of 2.51 eV in r²SCAN with spin–orbit coupling. HSE06 places f bands only roughly, so these results would be unreliable if the narrow f bands of U lay near a band edge, which this calculation doesn't tell.", "Within 0.3 eV of their top, the valence bands have maxima at the zone-boundary point k = (0.5, −0.5, 0) (one valley) and at a point near k = (0.01, −0.1, 0.29) (2 valleys, 0.26 eV lower). Here k is in the reciprocal axes of the conventional cell. Valleys with a barrier of under 15 meV between them count as one.", "The highest power factor is sought among the dopings of 10¹⁷ to 10²¹ per cm³ that give the coefficient the carriers' own sign, and leave the Fermi level within 0.5 eV of the gap. At 900 K it is still rising at one of those limits."]}, "run_times": {"this_property": ["r²SCAN+SOC single point with band energies, 4 runs (15 atoms, 60 k-points): from 13 s (bands at 10 k-points) to 34 s (bands at 98 k-points) on 16 vCPUs (AMD EPYC), summing to 88 s.", "Gaussian-process model of a hybrid's correction to the bands, 3 runs: 1 to 2 s each on 4 vCPUs (AMD EPYC), summing to 4 s.", "HSE06+SOC single point with band energies, 2 runs (15 atoms, 18 k-points, light settings): 8.1 min (bands at 14 k-points) and 9.2 min (bands at 18 k-points) on 16 vCPUs (AMD EPYC).", "BoltzTraP2, band interpolation and Boltzmann transport (15 atoms, 14 bands, 98 irreducible k-points): 5 s on 4 vCPUs (AMD EPYC).", "BoltzTraP2, band interpolation and search for valleys (15 atoms, 14 bands, 98 irreducible k-points): 2 s on 4 vCPUs (AMD EPYC).", "Together these used 5.0 vCPU-hours."]}}